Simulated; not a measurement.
{"formula": "IrPd3Al4", "space_group": "P4/mmm", "property": "Mössbauer parameters", "of": {"nucleus": "193Ir"}, "method": {"name": "r²SCAN", "program": "dft", "known_error": "These runs use's own PAW data, which differ from the ground state's."}, "notes": ["Spin–orbit coupling is left out, which can move the gradients at and beside Ir. In our tests it moved some heavy elements' by next to nothing, and Bi's in Bi₂Se₃ by over half."], "structure": {"cell": {"a": 2.977, "c": 12.639}, "sites": [["Ir", "1a", 0, 0, 0], ["Pd", "1b", 0, 0, 0.5], ["Pd", "2g", 0, 0, 0.2484], ["Al", "2h", 0.5, 0.5, 0.1219], ["Al", "2h", 0.5, 0.5, 0.3749]], "relaxed_in": "r²SCAN", "starting_structure": "a calculated one from the Alexandria database"}, "values": {"sites": {"Ir": {"isomer_shift_mm_per_s": -0.34, "quadrupole_splitting_mm_per_s": 0.27, "Vzz_1e21_V_per_m2": 1.74, "asymmetry": 0, "Vzz_axis": "along c"}}}, "ground_state": {"method": "r²SCAN", "program": "dft", "energy_above_hull_meV_per_atom": 33, "magnetic_order": "none"}, "notes_on_the_results": {"notes": ["The parameters are for atoms at rest. Velocities are for the γ ray of 73 keV. The splitting has the sign of eQVzz, for the ground level's tabulated quadrupole moment Q of +751 mb (Stone, IAEA, INDC(NDS)-0833, 2021).", "By Löwdin's projections in the DFT code, Ir's d orbitals hold 8.20 electrons, and dxy + dx²−y² − (dxz + dyz)/2 − dz² is −0.14, with z along the axis of Vzz. These counts move charge from anions to cations, so they compare only between sites with like neighbours, and to about 0.03 electron. A positive imbalance makes Vzz more positive, but uneven p orbitals, which aren't counted, often outweigh it.", "The isomer shift is against Ir metal, from the density at the nucleus by a straight line that is fitted to the measured shifts of 7 sites. So few sites make the known error itself unsure, and five of them are complex ions, which we calculated in salts of our own choice."]}, "run_times": {"this_property": ["r²SCAN single point with electric field gradients (8 atoms, 3,528 k-points): 61 s on 4 vCPUs (Intel Xeon).", "r²SCAN single point with electric field gradients on a coarser k-mesh as a check (8 atoms, 1,734 k-points): 46 s on 4 vCPUs (Intel Xeon).", "r²SCAN single point (8 atoms, 864 k-points): 16 s on 4 vCPUs (AMD EPYC).", "Together these used 8.2 vCPU-minutes."]}}